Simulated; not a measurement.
{"material": "amorphous SiO₂/largely crystalline HfO₂ with an oxide layer of 75% Lu and 25% Ti", "family": "dipole layers between amorphous silica and largely crystalline hafnia", "design": {"dopant": "Lu", "codopant": "Ti", "share": 25}, "added_cations_1e14_per_cm2": {"Lu": 5.44, "Ti": 1.81}, "method": "Learned potentials made this structure. NEP89 quenched the two films, and PET-MAD relaxed them, and then, with every mass set to 25 u, melted the middle of the stack at 5000 K, held it at 3200 K for 4.5 ps, cooled it to 1400 K in 9 ps and then to 100 K, and relaxed it. r²SCAN at 500 eV (PAW, Γ point, dipole correction) then relaxed it for up to 12 steps, towards 0.12 eV/Å. Atoms tagged 0 stayed where the potentials put them, and those tagged 2 moved as one body. The undoped stacks' and crystalline oxides' values were calculated beforehand in the DFT code, with the same PAW files. A threshold shift is the vacuum step of a blank, which is the same stack with a layer of HfO₂, less this stack's.", "check_against_measurements": "This method missed its check: for six elements, differences between mean shifts were 0.32 V off, where 0.25 was allowed and predicting no change gives 0.44. That supports a large change's direction, and not its size. The other quantities are unchecked. No measured shift was compared for Lu. Measured with Ti alone, in other stacks: about +0.25 V for 1 nm of its oxide (Maeng et al., Applied Physics Letters 96, 082905, 2010).", "limits": "There is no silicon channel, gate metal or fixed charge, and the layer was put at the interface by hand. The potentials have no explicit long-range electrostatics. PET-MAD's energies favour large dipoles more than r²SCAN's do, so it probably exaggerates differences between layers. The slab's free faces can set its gap. The melt's height is fixed by an assumed volume for each oxide, which the added thickness mostly repeats.", "note": "This is one small glass. Its step scatters from glass to glass by 0.6 to 1.2 V, depending on the layer, so only the mean of many is a prediction. A state's shares are as the DFT code divides it among the atoms, and another division would give other shares.", "zero_of_the_shifts": "The blank only adds HfO₂ to HfO₂, which should shift nothing, yet its vacuum step lies 0.26 ± 0.05 V from that of the stack with no layer, for an unknown cause. So the zero of these shifts is unsure by about that much, and those from the blank were mostly more negative than the measured ones. This layer's mean shift is negative from the blank and positive from the stack with no layer, so the calculation doesn't show which way it moves a threshold.", "threshold_shift_of_all_cells_V": {"mean": -0.221, "standard_error": 0.071, "cells": 128, "mean_from_the_stack_with_no_layer": 0.044}, "r2SCAN": {"vacuum_step_hafnia_less_silica_eV": -1.082, "slab_gap_eV": 3.996, "highest_filled_state_shares": {"Si": 0.0, "O": 0.96, "Hf": 0.04, "Ti": 0.0, "Lu": 0.01}, "lowest_empty_state_shares": {"Si": 0.0, "O": 0.23, "Hf": 0.03, "Ti": 0.72, "Lu": 0.02}, "threshold_shift_V": -0.519, "largest_force_left_eV_per_angstrom": 0.087, "dopants": {"Lu": {"effective_coordination_number": 5.78, "oxygen_bond_angstrom": 2.226, "share_of_its_oxygens_on_Si": 0.26, "share_of_its_oxygens_on_Hf": 0.65}, "Ti": {"effective_coordination_number": 4.43, "oxygen_bond_angstrom": 1.862, "share_of_its_oxygens_on_Si": 0.25, "share_of_its_oxygens_on_Hf": 0.5}}, "Si_O_Si_bridges": 44, "oxygens_on_one_Si": 8, "O_O_bonds": 0}, "structure_from_the_learned_potentials": {"cell_angstrom": [10.5, 10.5, 29.0], "elements": "Si Si Si Si O Si O O O O O O O O Si O Si O O O O Si Si O Si O Si Si O Si O Si O O Si O O Si Si O Si O O O Si O Si O O O O O O O O Si O O O Si O O O O O O Si O O O Si O O O O Hf Hf Hf O O Hf O Hf O Hf O O Hf O O Hf Hf O O Hf Hf O O Hf Hf O O O O Hf O O Hf O Hf O O Hf O O O O O O O Hf O O O O Hf Hf O O O O O Hf Hf O O O O O O O O Hf Hf O Ti O Ti O Lu Lu O O O O Lu Lu O O O O O O Lu Lu", "tags": "101101010100101010011001100100000010100100011100110111110010110101011110122222222111122111122121111111221112212121212212111211212211122212122222111111111111111111111", "positions_angstrom": [[6.204, 0.157, 13.233], [0.029, 0.477, 6.268], [4.62, 1.319, 10.92], [2.071, 2.304, 9.948], [0.359, 4.674, 5.629], [9.517, 2.614, 10.96], [9.82, 3.483, 7.651], [8.934, 1.321, 11.746], [0.684, 6.24, 7.839], [7.172, 9.924, 12.142], [0.181, 1.954, 5.617], [3.672, 9.9, 7.92], [9.975, 7.503, 10.059], [10.15, 7.222, 5.64], [4.41, 3.889, 9.557], [7.643, 7.976, 5.718], [10.303, 6.13, 9.28], [6.54, 6.491, 7.516], [8.519, 3.264, 5.348], [5.201, 0.23, 9.844], [1.513, 7.923, 11.673], [5.299, 6.483, 8.528], [2.772, 0.63, 7.319], [4.69, 4.462, 16.425], [8.545, 10.272, 11.418], [7.267, 3.893, 7.57], [9.726, 9.904, 8.789], [0.021, 4.984, 12.25], [4.418, 3.445, 8.02], [9.18, 8.419, 6.145], [9.658, 9.838, 5.469], [4.358, 3.107, 6.449], [4.987, 6.878, 5.437], [2.139, 1.494, 8.547], [1.128, 3.673, 14.487], [1.559, 10.446, 6.477], [2.022, 10.108, 12.834], [0.732, 6.16, 6.209], [6.57, 6.749, 5.928], [5.194, 8.019, 9.138], [3.713, 6.039, 6.1], [9.44, 8.628, 7.764], [3.912, 6.239, 7.704], [5.179, 2.797, 10.499], [4.364, 9.414, 9.322], [4.01, 8.343, 12.829], [8.556, 4.02, 8.525], [9.779, 0.637, 7.713], [5.004, 0.838, 12.405], [9.919, 5.98, 13.331], [2.232, 6.563, 5.707], [0.53, 2.373, 10.454], [5.208, 5.32, 9.68], [9.758, 9.336, 12.002], [8.482, 3.06, 9.81], [0.261, 8.591, 10.933], [7.074, 5.351, 5.277], [8.817, 5.601, 8.848], [9.399, 3.724, 12.144], [9.993, 3.36, 6.04], [0.323, 5.259, 10.62], [3.0, 1.452, 10.96], [3.708, 4.437, 5.752], [0.534, 9.725, 9.746], [3.584, 1.677, 6.36], [1.325, 4.206, 12.954], [7.146, 3.866, 5.946], [2.801, 3.779, 9.901], [3.277, 9.224, 10.493], [8.473, 10.111, 9.807], [2.775, 8.94, 12.008], [5.812, 2.971, 5.716], [2.981, 3.202, 19.0], [0.792, 6.611, 23.67], [7.795, 6.611, 23.663], [4.295, 10.492, 22.192], [6.044, 2.656, 23.293], [7.794, 10.494, 22.194], [6.044, 4.127, 21.9], [9.546, 6.656, 21.707], [9.543, 2.656, 23.299], [6.914, 1.279, 14.109], [4.036, 9.413, 17.776], [9.758, 4.158, 17.43], [10.471, 8.719, 17.152], [6.045, 6.655, 21.707], [9.545, 4.127, 21.908], [0.816, 0.352, 14.251], [7.645, 7.797, 19.568], [4.333, 5.631, 20.079], [7.306, 7.261, 16.946], [7.795, 5.242, 22.189], [7.79, 3.804, 23.72], [0.764, 5.578, 20.017], [0.795, 5.244, 22.195], [7.754, 4.06, 18.081], [5.884, 3.104, 18.739], [2.278, 8.262, 17.743], [4.451, 4.452, 18.388], [2.44, 1.306, 19.465], [9.472, 0.934, 14.707], [8.21, 5.064, 19.864], [2.541, 1.407, 21.71], [2.543, 9.38, 21.909], [9.553, 0.924, 19.552], [0.872, 0.132, 20.131], [0.574, 2.179, 18.68], [0.792, 10.494, 22.195], [6.046, 1.404, 21.709], [5.727, 7.184, 19.659], [2.54, 6.658, 21.711], [8.225, 2.336, 19.064], [4.294, 5.243, 22.191], [6.38, 7.135, 15.137], [4.296, 6.609, 23.665], [3.826, 8.618, 15.831], [9.543, 9.378, 21.903], [4.295, 3.802, 23.718], [4.357, 0.472, 19.983], [6.045, 9.376, 21.903], [6.219, 1.209, 19.396], [0.593, 7.326, 15.826], [3.978, 8.274, 19.62], [0.794, 1.362, 23.67], [1.547, 4.722, 15.66], [9.304, 6.766, 19.642], [2.544, 2.656, 23.295], [9.248, 6.763, 17.592], [7.793, 9.053, 23.72], [0.791, 9.054, 23.721], [6.238, 5.722, 18.293], [2.653, 5.752, 18.061], [2.217, 7.178, 19.501], [2.543, 7.906, 23.297], [4.295, 9.051, 23.719], [0.794, 3.804, 23.723], [7.76, 0.066, 20.107], [7.794, 1.361, 23.669], [5.713, 8.15, 17.776], [4.293, 1.36, 23.664], [2.544, 4.129, 21.906], [9.544, 1.407, 21.713], [6.044, 7.905, 23.293], [9.543, 7.905, 23.293], [10.009, 3.596, 14.827], [5.721, 5.261, 15.126], [0.952, 9.977, 15.91], [4.815, 8.038, 14.459], [5.92, 9.629, 14.44], [10.016, 2.051, 16.608], [2.578, 6.688, 16.09], [7.592, 5.243, 16.18], [5.916, 0.292, 17.646], [2.874, 0.496, 17.772], [6.371, 4.224, 13.901], [8.052, 2.98, 14.15], [9.793, 5.668, 15.57], [7.926, 2.426, 16.373], [8.449, 8.786, 16.296], [4.137, 6.269, 14.574], [9.494, 0.14, 17.698], [1.576, 2.139, 14.768], [0.346, 8.073, 19.212], [1.117, 4.224, 18.452], [7.44, 0.243, 16.04]]}, "structure_after_r2SCAN": {"cell_angstrom": [10.5, 10.5, 29.0], "elements": "Si Si Si Si O Si O O O O O O O O Si O Si O O O O Si Si O Si O Si Si O Si O Si O O Si O O Si Si O Si O O O Si O Si O O O O O O O O Si O O O Si O O O O O O Si O O O Si O O O O Hf Hf Hf O O Hf O Hf O Hf O O Hf O O Hf Hf O O Hf Hf O O Hf Hf O O O O Hf O O Hf O Hf O O Hf O O O O O O O Hf O O O O Hf Hf O O O O O Hf Hf O O O O O O O O Hf Hf O Ti O Ti O Lu Lu O O O O Lu Lu O O O O O O Lu Lu", "tags": "101101010100101010011001100100000010100100011100110111110010110101011110122222222111122111122121111111221112212121212212111211212211122212122222111111111111111111111", "positions_angstrom": [[6.34, 0.282, 13.203], [0.029, 0.477, 6.268], [4.68, 1.328, 10.916], [2.13, 2.306, 9.943], [0.359, 4.674, 5.629], [9.588, 2.627, 10.931], [9.82, 3.483, 7.651], [9.036, 1.334, 11.717], [0.684, 6.24, 7.839], [7.225, 9.979, 12.095], [0.181, 1.954, 5.617], [3.672, 9.9, 7.92], [9.978, 7.481, 10.073], [10.15, 7.222, 5.64], [4.45, 3.889, 9.556], [7.643, 7.976, 5.718], [10.31, 6.133, 9.256], [6.54, 6.491, 7.516], [8.519, 3.264, 5.348], [5.233, 0.207, 9.859], [1.567, 7.886, 11.636], [5.299, 6.483, 8.528], [2.772, 0.63, 7.319], [5.078, 4.476, 16.189], [8.618, 10.292, 11.406], [7.267, 3.893, 7.57], [9.726, 9.904, 8.789], [0.209, 5.0, 12.137], [4.418, 3.445, 8.02], [9.18, 8.419, 6.145], [9.658, 9.838, 5.469], [4.358, 3.107, 6.449], [4.987, 6.878, 5.437], [2.139, 1.494, 8.547], [1.433, 3.738, 14.335], [1.559, 10.446, 6.477], [2.139, 10.087, 12.717], [0.732, 6.16, 6.209], [6.57, 6.749, 5.928], [5.226, 8.025, 9.114], [3.713, 6.039, 6.1], [9.44, 8.628, 7.764], [3.912, 6.239, 7.704], [5.242, 2.792, 10.464], [4.395, 9.414, 9.296], [4.158, 8.371, 12.676], [8.556, 4.02, 8.525], [9.779, 0.637, 7.713], [5.085, 0.914, 12.419], [10.147, 6.038, 13.191], [2.232, 6.563, 5.707], [0.59, 2.371, 10.426], [5.236, 5.32, 9.671], [9.809, 9.329, 11.977], [8.512, 3.069, 9.819], [0.301, 8.567, 10.917], [7.074, 5.351, 5.277], [8.817, 5.601, 8.848], [9.563, 3.753, 12.101], [9.993, 3.36, 6.04], [0.431, 5.244, 10.508], [3.061, 1.448, 10.948], [3.708, 4.437, 5.752], [0.548, 9.695, 9.719], [3.584, 1.677, 6.36], [1.552, 4.255, 12.787], [7.146, 3.866, 5.946], [2.849, 3.78, 9.912], [3.255, 9.191, 10.391], [8.487, 10.126, 9.801], [2.85, 8.892, 11.917], [5.812, 2.971, 5.716], [3.364, 3.284, 18.751], [1.187, 6.69, 23.426], [8.19, 6.69, 23.419], [4.69, 10.571, 21.949], [6.439, 2.736, 23.049], [8.189, 10.573, 21.95], [6.439, 4.206, 21.656], [9.942, 6.735, 21.464], [9.938, 2.735, 23.056], [7.147, 1.403, 13.986], [4.417, 9.484, 17.573], [10.098, 4.256, 17.249], [10.777, 8.809, 16.965], [6.441, 6.734, 21.463], [9.94, 4.206, 21.665], [1.081, 0.451, 14.14], [8.02, 7.888, 19.338], [4.75, 5.689, 19.841], [7.63, 7.319, 16.664], [8.19, 5.321, 21.946], [8.185, 3.883, 23.476], [1.15, 5.656, 19.756], [1.19, 5.323, 21.952], [8.1, 4.134, 17.859], [6.264, 3.189, 18.544], [2.623, 8.366, 17.554], [4.834, 4.517, 18.148], [2.828, 1.39, 19.219], [9.741, 1.011, 14.593], [8.522, 5.16, 19.674], [2.936, 1.486, 21.466], [2.938, 9.459, 21.665], [9.933, 1.007, 19.343], [1.265, 0.212, 19.885], [0.962, 2.255, 18.426], [1.187, 10.573, 21.952], [6.441, 1.483, 21.466], [6.12, 7.244, 19.416], [2.936, 6.737, 21.468], [8.633, 2.438, 18.859], [4.689, 5.322, 21.948], [6.678, 7.2, 14.872], [4.691, 6.688, 23.422], [4.126, 8.654, 15.635], [9.938, 9.458, 21.66], [4.69, 3.881, 23.474], [4.739, 0.549, 19.764], [6.44, 9.455, 21.659], [6.602, 1.298, 19.196], [0.919, 7.434, 15.625], [4.37, 8.338, 19.395], [1.189, 1.441, 23.427], [1.874, 4.802, 15.492], [9.657, 6.828, 19.403], [2.939, 2.735, 23.052], [9.554, 6.824, 17.358], [8.188, 9.132, 23.477], [1.186, 9.133, 23.477], [6.616, 5.803, 18.008], [3.066, 5.852, 17.832], [2.587, 7.268, 19.274], [2.938, 7.986, 23.053], [4.69, 9.13, 23.476], [1.19, 3.883, 23.479], [8.148, 0.152, 19.877], [8.19, 1.44, 23.426], [6.076, 8.215, 17.526], [4.688, 1.439, 23.421], [2.939, 4.208, 21.663], [9.939, 1.486, 21.47], [6.44, 7.984, 23.049], [9.938, 7.984, 23.05], [10.324, 3.663, 14.69], [6.014, 5.325, 14.871], [1.278, 10.107, 15.797], [5.095, 8.097, 14.253], [6.126, 9.75, 14.418], [10.312, 2.148, 16.466], [2.894, 6.793, 15.888], [7.938, 5.29, 15.872], [6.282, 0.358, 17.476], [3.293, 0.585, 17.542], [6.616, 4.295, 13.619], [8.298, 3.112, 14.073], [10.123, 5.761, 15.391], [8.216, 2.531, 16.244], [8.784, 8.845, 16.052], [4.425, 6.322, 14.373], [9.792, 0.212, 17.493], [1.904, 2.216, 14.611], [0.677, 8.151, 18.99], [1.516, 4.317, 18.165], [7.783, 0.308, 15.871]]}, "run_times": ["melt and quench of 2 cells with the learned potential PET-MAD, 64 runs (165 atoms): 2,186 to 5,502 s each on 4 vCPUs (AMD EPYC, Intel Xeon).", "r²SCAN relaxation, 128 runs (165 atoms): 105 to 862 s each on 16 vCPUs (AMD EPYC, Intel Xeon).", "HSE06 single point, 4 runs (165 atoms): 472 to 562 s each on 16 vCPUs (AMD EPYC)."]}